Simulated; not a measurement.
{"material": "Hf₂Au on β-Ga₂O₃(100)", "family": "contacts to zinc oxide and gallium oxide", "design": {"semiconductor": "beta-Ga2O3", "face": "(100)", "contact": "Hf2Au"}, "name": "Hf₂Au on β-Ga₂O₃(100)", "semiconductor": "beta-Ga2O3", "semiconductor_face": "(100)", "contact": "Hf2Au", "contact_structure": "relaxed from COD 1510176", "contact_space_group": "I4/mmm", "spin": "none, so any magnetic order is left out", "terminating_element": null, "segregated_element": null, "method": "Periodic cells of alternating semiconductor and contact, each with two interfaces and its own orientation of the contact, which takes the strain. The learned potential PET-MAD chose each cell's endings and arrangement. The DFT code then relaxed all but the semiconductor's middle in r²SCAN (PAW, 480 eV). A barrier joins r²SCAN's Fermi level to the bulk's HSE06 band edges through the electrostatic potential in that middle. It and the interface energy are means of the cell's two interfaces. The interface energy is against the bulk semiconductor and the strained contact, whose strain energy is the learned potential's, at the chemical potentials given, and against the pure element for any added atoms. A relaxation has settled once its forces are under 0.12 eV/Å and the next step promises under 0.03 eV, or once they are under 0.35 eV/Å and two steps have gained under 0.03 eV.", "check_against_measurements": {"summary": "This method failed its comparison with measurements on such contacts. Against published electron barriers of 28 contacts on ZnO and β-Ga₂O₃, it was 0.57 eV off (root mean square), and 0.28 eV too low on average. The difference between two contacts was 0.75 eV off, which is worse than the 0.25 eV of predicting none, as it makes barriers vary with the metal far more than measured ones do. Compounds and interface energies are unchecked. That comparison came before the search was made to favour stoichiometric faces, and a rerun of most of its cases was still worse than predicting none. The calculated gaps of ZnO and β-Ga₂O₃ are only 2.50 and 4.19 eV, against a measured 3.35 (as quoted in Allen's thesis, University of Canterbury, 2008) and 4.88 (as quoted by Mock et al., Physical Review B 96, 245205, 2017), so hole barriers are probably too low. So these values are this method's, and aren't known to be a real contact's.", "properties": {}}, "notes": ["every interface is clean and at 0 K; the search lets the outer 3 to 4 Å of each crystal mix, which for a reactive metal can take up most or all of the contact, as that may be only 11 Å thick", "the search is short and can miss the lowest arrangement, and the barriers have no image lowering or band bending", "the k-mesh is shifted to leave out the zone's centre, so states at a band's very edge aren't sampled; a negative barrier means that the Fermi level lies in the band, and its size is rough"], "caution": "Some of these results are doubtful; see the notes after them.", "electron_barrier_eV": -0.02, "hole_barrier_eV": 4.21, "hse06_band_gap_eV": 4.19, "interface_energy_J_per_m2": -3.68, "values_are": "means over the cells", "cells_without_a_result": 0, "barrier_standard_error_eV": 0.19, "barrier_standard_error_is": "from the 0.27 eV by which such a contact's cells usually scatter", "chemical_potentials_against_the_elements_eV": {"Ga": -2.61, "O": -1.74, "Hf": -0.35, "Au": -0.69}, "cells": [{"contact_face": "(101)", "contact_strains_percent": [-4.2, -5.9], "area_angstrom2": 70.6, "formula": "Au16Ga69Hf40O113", "electron_barrier_eV": -0.11, "hole_barrier_eV": 4.3, "interface_energy_J_per_m2": -3.68, "rough_electron_barriers_at_the_semiconductors_upper_and_lower_faces_from_the_field_in_its_middle_eV": [-0.06, -0.16], "k_mesh": [4, 2, 1], "largest_force_eV_per_angstrom": 0.081, "relaxation_settled": true, "thickest_mixed_layer_angstrom": 3.4, "contact_atoms": 56, "contact_atoms_over_3.6_angstrom_from_the_semiconductors": 24, "structure_from_the_learned_potential": {"lattice_angstrom": [[6.077, 0.0, 0.0], [0.0, 11.616, 0.0], [0.553, 2.74, 43.791]], "species": ["Hf", "Hf", "Hf", "Hf", "Au", "Au", "Au", "Au", "Hf", "O", "O", "Hf", "Hf", "Hf", "Hf", "Hf", "O", "O", "O", "O", "Hf", "O", "Ga", "Hf", "Ga", "Ga", "O", "O", "O", "O", "Ga", "Ga", "O", "O", "O", "O", "O", "O", "Ga", "Ga", "Ga", "Ga", "Ga", "Ga", "O", "O", "O", "O", "O", "O", "O", "O", "Ga", "Ga", "Ga", "Ga", "Ga", "Ga", "O", "Ga", "Ga", "O", "O", "O", "O", "O", "O", "O", "O", "O", "O", "O", "O", "O", "O", "O", "Ga", "Ga", "Ga", "Ga", "Ga", "Ga", "Ga", "Ga", "O", "O", "O", "O", "O", "O", "O", "O", "Ga", "Ga", "Ga", "Ga", "Ga", "Ga", "Ga", "Ga", "O", "O", "O", "O", "O", "O", "O", "O", "O", "O", "O", "O", "O", "O", "O", "O", "Ga", "Ga", "Ga", "Ga", "Ga", "Ga", "Ga", "Ga", "O", "O", "O", "O", "O", "O", "O", "O", "Ga", "Ga", "Ga", "Ga", "Ga", "Ga", "Ga", "Ga", "O", "O", "O", "O", "O", "O", "O", "O", "O", "O", "O", "O", "O", "O", "O", "O", "Ga", "Ga", "Ga", "Ga", "Ga", "Ga", "Ga", "Ga", "O", "O", "O", "O", "O", "O", "O", "O", "Ga", "Ga", "Ga", "Ga", "Ga", "Ga", "O", "O", "Ga", "O", "Ga", "O", "O", "O", "O", "O", "O", "O", "O", "O", "O", "Hf", "O", "Hf", "Hf", "O", "Hf", "Hf", "Hf", "O", "Au", "Ga", "Hf", "Hf", "Au", "Au", "Ga", "Hf", "Au", "Hf", "Hf", "Hf", "Hf", "Hf", "Hf", "Hf", "Au", "Au", "Au", "Au", "Hf", "Hf", "Hf", "Hf", "Hf", "Hf", "Hf", "Hf", "Au", "Au", "Au", "Au", "Hf", "Hf", "Hf", "Hf"], "cartesian_positions_angstrom": [[4.156, 10.551, -18.148], [5.502, 4.698, -18.261], [1.073, 10.419, -18.02], [2.47, 4.753, -18.218], [2.754, 8.259, -17.426], [4.048, 2.311, -17.364], [1.006, 2.305, -17.323], [5.163, 8.912, -16.082], [0.701, 6.754, -16.274], [5.358, 5.286, -16.194], [2.194, 5.176, -16.197], [2.754, 0.287, -15.85], [5.772, 0.277, -15.847], [3.685, 6.418, -15.378], [5.268, 3.44, -14.978], [2.214, 3.424, -14.981], [1.905, 7.324, -14.698], [3.743, 4.571, -14.3], [2.765, 10.74, -14.196], [0.718, 4.203, -14.036], [1.387, 9.22, -14.051], [0.093, 11.059, -13.91], [0.759, 1.458, -13.375], [4.427, 10.318, -13.053], [4.593, 7.201, -12.986], [3.757, 1.941, -13.036], [5.903, 8.728, -12.801], [3.114, 8.713, -12.791], [4.057, 0.355, -11.964], [0.779, 1.489, -11.386], [6.286, 3.189, -10.762], [3.225, 3.207, -10.98], [1.669, 4.323, -10.979], [4.578, 7.294, -11.042], [1.449, 10.034, -11.012], [1.502, 7.407, -10.966], [4.802, 4.311, -10.966], [4.53, 9.834, -10.911], [2.92, 8.677, -10.815], [0.045, 8.669, -10.787], [1.307, 0.067, -10.19], [4.362, 11.533, -10.123], [1.61, 5.886, -9.974], [4.666, 5.829, -9.92], [2.846, 0.193, -9.164], [5.879, 0.13, -9.125], [6.186, 2.878, -8.924], [3.146, 2.933, -9.018], [3.126, 5.861, -8.968], [0.106, 5.844, -8.94], [2.999, 8.682, -8.911], [-0.039, 8.661, -8.89], [1.654, 2.932, -7.884], [4.634, 2.928, -7.892], [1.483, 8.724, -7.84], [4.513, 8.723, -7.846], [2.965, -0.023, -7.09], [6.004, -0.03, -7.097], [1.448, 10.393, -7.111], [3.097, 5.742, -7.008], [0.065, 5.727, -7.001], [4.622, 4.528, -7.023], [4.473, 10.393, -7.118], [1.6, 4.523, -7.004], [1.512, 1.354, -6.94], [4.533, 1.354, -6.94], [4.573, 7.145, -6.887], [1.544, 7.145, -6.882], [0.019, 5.956, -5.067], [-0.02, 0.144, -5.111], [3.06, 5.958, -5.064], [3.019, 0.144, -5.101], [0.0, 8.578, -4.931], [0.0, 2.77, -4.931], [3.038, 8.578, -4.931], [3.038, 2.77, -4.931], [1.519, 7.369, -4.864], [1.519, 1.561, -4.864], [4.557, 7.369, -4.864], [4.557, 1.561, -4.864], [0.0, 4.38, -4.054], [0.0, 10.188, -4.054], [3.038, 4.38, -4.054], [3.038, 10.188, -4.054], [1.519, 4.423, -3.02], [1.519, 10.231, -3.02], [4.557, 4.423, -3.02], [4.557, 10.231, -3.02], [1.519, 7.234, -2.931], [1.519, 1.426, -2.931], [4.557, 7.234, -2.931], [4.557, 1.426, -2.931], [3.038, 7.276, -1.897], [3.038, 1.469, -1.897], [0.0, 7.276, -1.897], [0.0, 1.469, -1.897], [1.519, 4.288, -1.087], [1.519, 10.096, -1.087], [4.557, 4.288, -1.087], [4.557, 10.096, -1.087], [3.038, 3.079, -1.02], [3.038, 8.886, -1.02], [0.0, 3.079, -1.02], [0.0, 8.886, -1.02], [3.038, 5.69, -0.913], [3.038, 11.498, -0.913], [0.0, 5.69, -0.913], [0.0, 11.498, -0.913], [1.519, 4.504, 0.913], [1.519, 10.312, 0.913], [4.557, 4.504, 0.913], [4.557, 10.312, 0.913], [1.519, 7.116, 1.02], [1.519, 1.308, 1.02], [4.557, 7.116, 1.02], [4.557, 1.308, 1.02], [3.038, 5.907, 1.087], [3.038, 0.099, 1.087], [0.0, 5.907, 1.087], [0.0, 0.099, 1.087], [1.519, 2.918, 1.897], [1.519, 8.726, 1.897], [4.557, 2.918, 1.897], [4.557, 8.726, 1.897], [3.038, 2.961, 2.931], [3.038, 8.769, 2.931], [0.0, 2.961, 2.931], [0.0, 8.769, 2.931], [3.038, 5.772, 3.02], [3.038, 11.58, 3.02], [0.0, 5.772, 3.02], [0.0, 11.58, 3.02], [4.557, 5.814, 4.054], [4.557, 0.006, 4.054], [1.519, 5.814, 4.054], [1.519, 0.006, 4.054], [3.038, 2.826, 4.864], [3.038, 8.634, 4.864], [0.0, 2.826, 4.864], [0.0, 8.634, 4.864], [4.557, 1.616, 4.931], [4.557, 7.424, 4.931], [1.519, 1.616, 4.931], [1.519, 7.424, 4.931], [4.55, 4.229, 5.072], [4.558, 10.048, 5.079], [1.525, 4.23, 5.072], [1.522, 10.046, 5.08], [6.072, 8.875, 6.908], [6.075, 3.029, 6.908], [3.044, 8.87, 6.912], [3.041, 3.031, 6.939], [6.067, 5.64, 6.971], [3.036, 5.628, 7.027], [0.006, 11.482, 7.03], [3.043, 11.486, 7.029], [1.507, 4.434, 7.025], [4.558, 4.43, 7.03], [1.524, 10.276, 7.043], [4.559, 10.277, 7.045], [6.066, 7.26, 7.794], [3.04, 7.267, 7.825], [0.02, 1.47, 7.9], [3.047, 1.46, 7.915], [1.503, 7.26, 8.845], [4.565, 7.238, 8.886], [1.464, 4.266, 8.981], [4.583, 1.483, 8.99], [1.523, 1.466, 9.014], [4.586, 4.317, 9.009], [1.528, 10.243, 9.023], [4.555, 10.217, 9.031], [3.019, 4.253, 9.92], [0.01, 10.247, 10.023], [6.073, 4.395, 10.058], [3.035, 10.259, 10.061], [1.517, 7.408, 10.721], [4.573, 7.522, 10.742], [3.017, 8.586, 10.824], [0.022, 8.639, 10.935], [4.544, 1.483, 10.902], [2.876, 5.807, 10.941], [1.574, 1.503, 10.94], [0.068, 5.989, 11.017], [3.061, 2.772, 11.036], [0.013, 2.828, 11.168], [3.094, 0.166, 11.173], [6.062, 0.112, 11.179], [4.372, 7.125, 12.607], [1.606, 7.222, 12.768], [4.737, 4.467, 12.976], [1.404, 1.458, 12.95], [1.807, 10.303, 12.993], [3.042, 5.57, 12.963], [4.686, 1.359, 13.074], [5.98, 6.148, 13.211], [6.002, 2.9, 13.445], [1.33, 4.511, 13.546], [0.108, 11.421, 13.492], [3.067, 0.152, 13.725], [1.762, 8.69, 14.282], [0.315, 10.049, 15.009], [3.526, 6.772, 15.47], [6.013, 6.965, 15.758], [1.473, 4.652, 15.83], [4.565, 9.497, 15.879], [4.558, 4.215, 16.111], [0.27, 2.007, 16.082], [2.914, 2.202, 16.239], [1.558, 11.175, 16.495], [1.701, 8.206, 17.127], [4.574, 0.337, 17.475], [3.148, 5.931, 18.119], [0.094, 5.917, 18.256], [0.05, 9.63, 18.886], [4.665, 3.36, 18.863], [3.166, 9.663, 18.919], [1.622, 3.377, 18.801], [0.161, 0.987, 19.652], [4.631, 7.488, 20.044], [3.054, 0.996, 19.724], [1.641, 7.513, 20.064], [0.095, 4.941, 21.113], [4.663, 10.766, 21.313], [3.129, 4.96, 21.058], [1.606, 10.731, 21.347], [0.097, 8.271, 22.283], [4.649, 2.462, 21.919], [3.134, 8.31, 22.328], [1.61, 2.478, 21.927], [0.118, 0.593, 23.494], [4.612, 6.052, 23.424], [3.128, 0.599, 23.474], [1.601, 6.072, 23.476], [0.099, 3.789, 24.269], [4.691, 9.842, 24.38], [3.11, 3.772, 24.277], [1.559, 9.828, 24.416]]}, "structure_relaxed_in_r2scan": {"lattice_angstrom": [[6.077, 0.0, 0.0], [0.0, 11.616, 0.0], [0.379, 2.945, 43.721]], "species": ["Hf", "Hf", "Hf", "Hf", "Au", "Au", "Au", "Au", "Hf", "O", "O", "Hf", "Hf", "Hf", "Hf", "Hf", "O", "O", "O", "O", "Hf", "O", "Ga", "Hf", "Ga", "Ga", "O", "O", "O", "O", "Ga", "Ga", "O", "O", "O", "O", "O", "O", "Ga", "Ga", "Ga", "Ga", "Ga", "Ga", "O", "O", "O", "O", "O", "O", "O", "O", "Ga", "Ga", "Ga", "Ga", "Ga", "Ga", "O", "Ga", "Ga", "O", "O", "O", "O", "O", "O", "O", "O", "O", "O", "O", "O", "O", "O", "O", "Ga", "Ga", "Ga", "Ga", "Ga", "Ga", "Ga", "Ga", "O", "O", "O", "O", "O", "O", "O", "O", "Ga", "Ga", "Ga", "Ga", "Ga", "Ga", "Ga", "Ga", "O", "O", "O", "O", "O", "O", "O", "O", "O", "O", "O", "O", "O", "O", "O", "O", "Ga", "Ga", "Ga", "Ga", "Ga", "Ga", "Ga", "Ga", "O", "O", "O", "O", "O", "O", "O", "O", "Ga", "Ga", "Ga", "Ga", "Ga", "Ga", "Ga", "Ga", "O", "O", "O", "O", "O", "O", "O", "O", "O", "O", "O", "O", "O", "O", "O", "O", "Ga", "Ga", "Ga", "Ga", "Ga", "Ga", "Ga", "Ga", "O", "O", "O", "O", "O", "O", "O", "O", "Ga", "Ga", "Ga", "Ga", "Ga", "Ga", "O", "O", "Ga", "O", "Ga", "O", "O", "O", "O", "O", "O", "O", "O", "O", "O", "Hf", "O", "Hf", "Hf", "O", "Hf", "Hf", "Hf", "O", "Au", "Ga", "Hf", "Hf", "Au", "Au", "Ga", "Hf", "Au", "Hf", "Hf", "Hf", "Hf", "Hf", "Hf", "Hf", "Au", "Au", "Au", "Au", "Hf", "Hf", "Hf", "Hf", "Hf", "Hf", "Hf", "Hf", "Au", "Au", "Au", "Au", "Hf", "Hf", "Hf", "Hf"], "cartesian_positions_angstrom": [[4.415, 10.545, -18.052], [5.754, 4.673, -18.08], [1.338, 10.406, -17.941], [2.715, 4.724, -18.072], [3.074, 8.165, -17.482], [4.314, 2.255, -17.241], [1.268, 2.237, -17.29], [5.355, 8.939, -15.955], [0.959, 6.86, -16.263], [5.687, 5.326, -16.077], [2.397, 5.164, -16.1], [2.965, 0.234, -15.82], [6.044, 0.252, -15.757], [3.928, 6.4, -15.363], [5.588, 3.422, -14.841], [2.558, 3.355, -14.847], [2.169, 7.383, -14.682], [4.042, 4.603, -14.298], [2.94, 10.767, -14.103], [1.056, 4.126, -13.912], [1.552, 9.201, -13.966], [0.286, 11.056, -13.806], [1.114, 1.303, -13.306], [4.585, 10.316, -12.984], [4.696, 7.221, -12.904], [4.25, 2.12, -12.766], [6.054, 8.719, -12.702], [3.24, 8.715, -12.7], [4.322, 0.386, -11.898], [1.18, 1.329, -11.393], [5.977, 3.14, -11.076], [3.03, 3.246, -10.975], [1.442, 4.269, -10.944], [4.627, 7.357, -10.921], [1.581, 9.968, -10.884], [1.563, 7.382, -10.855], [4.528, 4.47, -10.914], [4.638, 9.85, -10.831], [3.025, 8.642, -10.742], [0.134, 8.663, -10.71], [1.491, 0.025, -10.139], [4.533, 11.553, -10.08], [1.501, 5.813, -9.948], [4.556, 5.883, -9.82], [3.019, 0.146, -9.08], [6.044, 0.105, -9.064], [6.023, 2.885, -9.041], [3.002, 2.917, -9.01], [2.998, 5.87, -8.885], [0.022, 5.88, -8.869], [3.083, 8.688, -8.82], [0.033, 8.686, -8.799], [1.466, 2.926, -7.975], [4.524, 2.926, -7.957], [1.56, 8.725, -7.791], [4.59, 8.736, -7.778], [3.03, -0.012, -7.091], [6.072, -0.022, -7.091], [1.525, 10.387, -7.017], [3.016, 5.698, -6.987], [-0.005, 5.704, -6.98], [4.543, 4.498, -6.986], [4.552, 10.394, -7.009], [1.499, 4.48, -6.97], [1.501, 1.364, -6.925], [4.54, 1.365, -6.914], [4.56, 7.134, -6.829], [1.529, 7.136, -6.819], [-0.002, 5.96, -5.024], [-0.001, 0.161, -5.059], [3.039, 5.957, -5.026], [3.033, 0.164, -5.055], [0.0, 8.578, -4.931], [0.0, 2.77, -4.931], [3.038, 8.578, -4.931], [3.038, 2.77, -4.931], [1.519, 7.369, -4.864], [1.519, 1.561, -4.864], [4.557, 7.369, -4.864], [4.557, 1.561, -4.864], [0.0, 4.38, -4.054], [0.0, 10.188, -4.054], [3.038, 4.38, -4.054], [3.038, 10.188, -4.054], [1.519, 4.423, -3.02], [1.519, 10.231, -3.02], [4.557, 4.423, -3.02], [4.557, 10.231, -3.02], [1.519, 7.234, -2.931], [1.519, 1.426, -2.931], [4.557, 7.234, -2.931], [4.557, 1.426, -2.931], [3.038, 7.276, -1.897], [3.038, 1.469, -1.897], [0.0, 7.276, -1.897], [0.0, 1.469, -1.897], [1.519, 4.288, -1.087], [1.519, 10.096, -1.087], [4.557, 4.288, -1.087], [4.557, 10.096, -1.087], [3.038, 3.079, -1.02], [3.038, 8.886, -1.02], [0.0, 3.079, -1.02], [0.0, 8.886, -1.02], [3.038, 5.69, -0.913], [3.038, 11.498, -0.913], [0.0, 5.69, -0.913], [0.0, 11.498, -0.913], [1.519, 4.504, 0.913], [1.519, 10.312, 0.913], [4.557, 4.504, 0.913], [4.557, 10.312, 0.913], [1.519, 7.116, 1.02], [1.519, 1.308, 1.02], [4.557, 7.116, 1.02], [4.557, 1.308, 1.02], [3.038, 5.907, 1.087], [3.038, 0.099, 1.087], [0.0, 5.907, 1.087], [0.0, 0.099, 1.087], [1.519, 2.918, 1.897], [1.519, 8.726, 1.897], [4.557, 2.918, 1.897], [4.557, 8.726, 1.897], [3.038, 2.961, 2.931], [3.038, 8.769, 2.931], [0.0, 2.961, 2.931], [0.0, 8.769, 2.931], [3.038, 5.772, 3.02], [3.038, 11.58, 3.02], [0.0, 5.772, 3.02], [0.0, 11.58, 3.02], [4.557, 5.814, 4.054], [4.557, 0.006, 4.054], [1.519, 5.814, 4.054], [1.519, 0.006, 4.054], [3.038, 2.826, 4.864], [3.038, 8.634, 4.864], [0.0, 2.826, 4.864], [0.0, 8.634, 4.864], [4.557, 1.616, 4.931], [4.557, 7.424, 4.931], [1.519, 1.616, 4.931], [1.519, 7.424, 4.931], [4.55, 4.22, 5.029], [4.558, 10.038, 5.038], [1.522, 4.22, 5.03], [1.522, 10.038, 5.039], [6.071, 8.872, 6.863], [6.073, 3.03, 6.864], [3.04, 8.868, 6.868], [3.042, 3.031, 6.891], [6.063, 5.65, 6.897], [3.03, 5.642, 6.949], [0.007, 11.492, 6.958], [3.047, 11.496, 6.962], [1.503, 4.444, 7.015], [4.555, 4.44, 7.022], [1.527, 10.284, 7.035], [4.562, 10.283, 7.039], [6.063, 7.254, 7.784], [3.029, 7.262, 7.817], [0.02, 1.464, 7.885], [3.057, 1.456, 7.906], [1.496, 7.251, 8.811], [4.558, 7.232, 8.835], [1.458, 4.279, 8.929], [4.589, 1.479, 8.951], [1.528, 1.465, 8.956], [4.576, 4.326, 8.957], [1.529, 10.237, 8.968], [4.555, 10.217, 8.976], [3.011, 4.256, 9.896], [0.01, 10.238, 9.997], [6.064, 4.392, 10.036], [3.035, 10.227, 10.032], [1.504, 7.377, 10.733], [4.577, 7.465, 10.733], [3.016, 8.546, 10.733], [0.011, 8.616, 10.84], [4.555, 1.472, 10.917], [2.871, 5.804, 10.9], [1.571, 1.488, 10.919], [0.042, 5.987, 10.964], [3.06, 2.744, 10.93], [0.02, 2.828, 11.087], [3.098, 0.138, 11.102], [6.087, 0.12, 11.099], [4.368, 7.115, 12.565], [1.563, 7.208, 12.736], [4.712, 4.447, 12.904], [1.431, 1.466, 12.873], [1.795, 10.22, 12.916], [3.027, 5.534, 12.958], [4.666, 1.389, 12.957], [5.95, 6.135, 13.282], [6.014, 2.893, 13.402], [1.304, 4.511, 13.436], [0.152, 11.434, 13.514], [3.109, 0.013, 13.609], [1.805, 8.651, 14.275], [0.371, 10.01, 14.964], [3.548, 6.723, 15.398], [6.023, 6.97, 15.805], [1.448, 4.643, 15.86], [4.605, 9.527, 15.834], [4.715, 4.242, 16.134], [0.393, 1.946, 15.932], [2.934, 2.299, 16.324], [1.742, 11.189, 16.353], [1.787, 8.22, 17.1], [4.695, 0.435, 17.284], [3.191, 5.923, 18.116], [0.157, 5.967, 18.325], [0.134, 9.761, 18.852], [4.712, 3.438, 18.87], [3.219, 9.804, 18.828], [1.654, 3.382, 18.891], [0.163, 1.019, 19.612], [4.652, 7.641, 19.911], [3.14, 1.025, 19.559], [1.725, 7.622, 19.954], [0.172, 4.972, 21.176], [4.705, 10.819, 21.321], [3.203, 5.002, 21.102], [1.661, 10.798, 21.33], [0.136, 8.286, 22.169], [4.714, 2.504, 21.854], [3.175, 8.324, 22.231], [1.688, 2.498, 21.888], [0.17, 0.7, 23.549], [4.678, 6.3, 23.579], [3.214, 0.715, 23.493], [1.648, 6.328, 23.629], [0.184, 3.925, 24.211], [4.744, 9.867, 24.27], [3.193, 3.934, 24.182], [1.635, 9.919, 24.288]]}}, {"contact_face": "(101)", "contact_strains_percent": [-4.2, -5.9], "area_angstrom2": 70.6, "formula": "Au16Ga68Hf33O111", "electron_barrier_eV": 0.07, "hole_barrier_eV": 4.12, "interface_energy_J_per_m2": -3.67, "k_mesh": [4, 2, 1], "largest_force_eV_per_angstrom": 0.084, "relaxation_settled": true, "thickest_mixed_layer_angstrom": 3.4, "contact_atoms": 49, "contact_atoms_over_3.6_angstrom_from_the_semiconductors": 16, "structure_from_the_learned_potential": {"lattice_angstrom": [[6.077, 0.0, 0.0], [0.0, 11.616, 0.0], [-1.505, -3.082, 40.898]], "species": ["Hf", "Hf", "Hf", "Hf", "Hf", "Hf", "Hf", "Hf", "Au", "Au", "Au", "Au", "Ga", "Ga", "O", "Hf", "Hf", "O", "Ga", "Hf", "Hf", "Hf", "Hf", "O", "O", "O", "O", "O", "O", "O", "O", "O", "O", "O", "Ga", "Ga", "Ga", "O", "O", "Ga", "Ga", "Ga", "Ga", "Ga", "O", "O", "O", "O", "O", "O", "O", "O", "Ga", "Ga", "Ga", "Ga", "Ga", "Ga", "Ga", "Ga", "O", "O", "O", "O", "O", "O", "O", "O", "O", "O", "O", "O", "O", "O", "O", "O", "Ga", "Ga", "Ga", "Ga", "Ga", "Ga", "Ga", "Ga", "O", "O", "O", "O", "O", "O", "O", "O", "Ga", "Ga", "Ga", "Ga", "Ga", "Ga", "Ga", "Ga", "O", "O", "O", "O", "O", "O", "O", "O", "O", "O", "O", "O", "O", "O", "O", "O", "Ga", "Ga", "Ga", "Ga", "Ga", "Ga", "Ga", "Ga", "O", "O", "O", "O", "O", "O", "O", "O", "Ga", "Ga", "Ga", "Ga", "Ga", "Ga", "Ga", "Ga", "O", "O", "O", "O", "O", "O", "O", "O", "O", "O", "O", "O", "O", "O", "O", "O", "Ga", "Ga", "Ga", "Ga", "Ga", "Ga", "Ga", "Ga", "O", "O", "O", "O", "O", "O", "O", "O", "Ga", "Ga", "Ga", "Ga", "Ga", "Ga", "O", "O", "O", "O", "Ga", "O", "O", "O", "O", "Ga", "O", "O", "Hf", "O", "O", "Hf", "Hf", "O", "Hf", "O", "O", "Au", "Ga", "Au", "Au", "O", "Hf", "Hf", "Hf", "Au", "Hf", "Hf", "Hf", "Hf", "Au", "Au", "Au", "Au", "Hf", "Hf", "Hf", "Hf", "Hf", "Hf", "Hf", "Hf", "Au", "Au", "Au", "Au"], "cartesian_positions_angstrom": [[3.018, 9.043, -18.405], [6.054, 9.012, -18.408], [4.514, 3.214, -18.258], [1.487, 3.236, -18.197], [1.488, 11.392, -17.01], [6.038, 5.3, -16.716], [4.533, 11.246, -16.87], [3.018, 5.294, -16.644], [1.529, 7.612, -16.334], [3.038, 1.913, -16.112], [5.963, 2.055, -16.111], [4.542, 7.731, -16.12], [0.147, 9.664, -15.501], [2.839, 9.638, -15.434], [2.948, 4.767, -14.655], [1.447, 3.438, -14.248], [0.25, 7.222, -13.914], [0.128, 5.142, -14.364], [3.184, 7.475, -13.64], [4.527, 1.396, -13.476], [4.454, 4.572, -13.341], [4.572, 9.941, -13.238], [1.514, 10.474, -13.046], [5.937, 0.003, -12.989], [3.09, 2.908, -12.972], [3.217, 11.552, -12.92], [5.884, 2.976, -12.974], [0.176, 8.793, -12.627], [4.476, 4.376, -11.212], [4.544, 1.64, -11.122], [1.48, 4.216, -11.072], [4.606, 10.023, -11.051], [1.498, 1.606, -11.011], [1.542, 10.119, -10.986], [3.074, 8.571, -10.901], [0.035, 2.877, -10.893], [2.949, 2.885, -10.892], [1.527, 7.365, -10.896], [4.616, 7.398, -10.862], [0.037, 8.592, -10.687], [4.565, 0.02, -10.092], [1.515, 5.744, -10.006], [4.547, 5.804, -9.97], [1.53, 0.08, -9.955], [3.086, 0.083, -9.022], [6.047, 0.065, -9.023], [6.074, 5.78, -8.988], [3.026, 5.778, -8.984], [6.038, 2.924, -8.979], [3.057, 8.735, -8.953], [3.034, 2.924, -8.977], [0.024, 8.749, -8.842], [1.498, 2.929, -7.901], [4.537, 2.922, -7.877], [4.547, 8.736, -7.839], [1.571, 8.731, -7.835], [6.076, 11.553, -7.044], [3.054, 11.57, -7.04], [6.071, 5.731, -7.025], [3.031, 5.728, -7.021], [1.54, 10.369, -7.033], [1.509, 4.515, -7.004], [4.558, 10.351, -6.991], [4.55, 4.519, -6.997], [1.516, 1.349, -6.941], [4.553, 7.135, -6.909], [4.558, 1.348, -6.91], [1.531, 7.136, -6.901], [-0.001, 5.959, -5.072], [0.006, 0.153, -5.08], [3.038, 5.958, -5.068], [3.036, 0.157, -5.074], [0.0, 8.578, -4.931], [0.0, 2.77, -4.931], [3.038, 8.578, -4.931], [3.038, 2.77, -4.931], [1.519, 7.369, -4.864], [1.519, 1.561, -4.864], [4.557, 7.369, -4.864], [4.557, 1.561, -4.864], [0.0, 4.38, -4.054], [0.0, 10.188, -4.054], [3.038, 4.38, -4.054], [3.038, 10.188, -4.054], [1.519, 4.423, -3.02], [1.519, 10.231, -3.02], [4.557, 4.423, -3.02], [4.557, 10.231, -3.02], [1.519, 7.234, -2.931], [1.519, 1.426, -2.931], [4.557, 7.234, -2.931], [4.557, 1.426, -2.931], [3.038, 7.276, -1.897], [3.038, 1.469, -1.897], [0.0, 7.276, -1.897], [0.0, 1.469, -1.897], [1.519, 4.288, -1.087], [1.519, 10.096, -1.087], [4.557, 4.288, -1.087], [4.557, 10.096, -1.087], [3.038, 3.079, -1.02], [3.038, 8.886, -1.02], [0.0, 3.079, -1.02], [0.0, 8.886, -1.02], [3.038, 5.69, -0.913], [3.038, 11.498, -0.913], [0.0, 5.69, -0.913], [0.0, 11.498, -0.913], [1.519, 4.504, 0.913], [1.519, 10.312, 0.913], [4.557, 4.504, 0.913], [4.557, 10.312, 0.913], [1.519, 7.116, 1.02], [1.519, 1.308, 1.02], [4.557, 7.116, 1.02], [4.557, 1.308, 1.02], [3.038, 5.907, 1.087], [3.038, 0.099, 1.087], [0.0, 5.907, 1.087], [0.0, 0.099, 1.087], [1.519, 2.918, 1.897], [1.519, 8.726, 1.897], [4.557, 2.918, 1.897], [4.557, 8.726, 1.897], [3.038, 2.961, 2.931], [3.038, 8.769, 2.931], [0.0, 2.961, 2.931], [0.0, 8.769, 2.931], [3.038, 5.772, 3.02], [3.038, 11.58, 3.02], [0.0, 5.772, 3.02], [0.0, 11.58, 3.02], [4.557, 5.814, 4.054], [4.557, 0.006, 4.054], [1.519, 5.814, 4.054], [1.519, 0.006, 4.054], [3.038, 2.826, 4.864], [3.038, 8.634, 4.864], [0.0, 2.826, 4.864], [0.0, 8.634, 4.864], [4.557, 1.616, 4.931], [4.557, 7.424, 4.931], [1.519, 1.616, 4.931], [1.519, 7.424, 4.931], [4.552, 4.241, 5.061], [4.562, 10.03, 5.068], [1.516, 4.249, 5.072], [1.523, 10.028, 5.077], [6.068, 3.074, 6.867], [3.031, 3.078, 6.874], [3.068, 8.83, 6.971], [6.068, 8.825, 6.97], [0.003, 11.407, 6.984], [3.048, 11.402, 6.983], [3.047, 5.699, 7.077], [6.048, 5.718, 7.032], [4.554, 4.508, 7.004], [1.498, 4.535, 7.009], [4.568, 10.192, 7.053], [1.523, 10.192, 7.058], [-0.004, 1.448, 7.714], [3.037, 1.444, 7.707], [3.028, 7.287, 8.033], [0.041, 7.274, 8.039], [1.518, 1.436, 8.768], [4.552, 1.422, 8.779], [1.45, 4.382, 8.965], [4.55, 4.386, 8.968], [1.539, 7.278, 9.054], [1.531, 10.173, 9.061], [4.588, 10.113, 9.089], [4.567, 7.265, 9.185], [2.996, 4.489, 9.879], [6.041, 4.426, 10.018], [3.047, 10.084, 10.057], [0.034, 10.166, 10.093], [1.513, 1.532, 10.605], [4.54, 1.545, 10.618], [3.02, 2.744, 10.715], [-0.009, 2.768, 10.87], [3.02, 0.064, 11.066], [0.002, 0.24, 10.992], [4.708, 7.493, 11.114], [5.88, 5.766, 11.288], [0.088, 8.746, 11.282], [3.125, 8.657, 11.261], [2.965, 5.136, 11.582], [1.632, 8.015, 12.231], [1.742, 1.69, 12.632], [4.31, 1.703, 12.633], [2.991, 3.516, 12.769], [4.638, 7.164, 13.044], [1.222, 10.799, 13.49], [3.019, 11.679, 13.287], [5.972, 5.644, 13.314], [4.817, 10.789, 13.351], [-0.011, 0.845, 13.108], [1.429, 4.301, 13.805], [4.538, 4.318, 13.844], [1.475, 7.438, 14.813], [4.115, 7.346, 14.911], [3.034, 1.654, 15.548], [6.022, 1.883, 15.553], [0.09, 10.88, 16.164], [1.489, 4.168, 15.91], [-0.157, 9.678, 14.688], [4.477, 4.192, 15.96], [3.186, 9.613, 15.918], [6.023, 6.492, 17.042], [4.572, 0.114, 17.353], [1.523, 0.185, 17.387], [2.959, 6.466, 17.224], [4.607, 8.744, 18.254], [6.048, 2.722, 18.212], [1.468, 8.792, 18.164], [3.017, 2.74, 18.18], [4.532, 4.913, 19.434], [6.073, 10.762, 19.799], [1.482, 4.902, 19.447], [3.028, 10.736, 19.704], [4.533, 1.64, 20.436], [6.067, 7.408, 20.297], [1.509, 1.645, 20.435], [3.02, 7.395, 20.31], [4.501, 9.313, 21.874], [6.063, 3.476, 21.939], [1.541, 9.296, 21.85], [3.02, 3.489, 22.0]]}, "structure_relaxed_in_r2scan": {"lattice_angstrom": [[6.077, 0.0, 0.0], [0.0, 11.616, 0.0], [-1.491, -3.176, 40.907]], "species": ["Hf", "Hf", "Hf", "Hf", "Hf", "Hf", "Hf", "Hf", "Au", "Au", "Au", "Au", "Ga", "Ga", "O", "Hf", "Hf", "O", "Ga", "Hf", "Hf", "Hf", "Hf", "O", "O", "O", "O", "O", "O", "O", "O", "O", "O", "O", "Ga", "Ga", "Ga", "O", "O", "Ga", "Ga", "Ga", "Ga", "Ga", "O", "O", "O", "O", "O", "O", "O", "O", "Ga", "Ga", "Ga", "Ga", "Ga", "Ga", "Ga", "Ga", "O", "O", "O", "O", "O", "O", "O", "O", "O", "O", "O", "O", "O", "O", "O", "O", "Ga", "Ga", "Ga", "Ga", "Ga", "Ga", "Ga", "Ga", "O", "O", "O", "O", "O", "O", "O", "O", "Ga", "Ga", "Ga", "Ga", "Ga", "Ga", "Ga", "Ga", "O", "O", "O", "O", "O", "O", "O", "O", "O", "O", "O", "O", "O", "O", "O", "O", "Ga", "Ga", "Ga", "Ga", "Ga", "Ga", "Ga", "Ga", "O", "O", "O", "O", "O", "O", "O", "O", "Ga", "Ga", "Ga", "Ga", "Ga", "Ga", "Ga", "Ga", "O", "O", "O", "O", "O", "O", "O", "O", "O", "O", "O", "O", "O", "O", "O", "O", "Ga", "Ga", "Ga", "Ga", "Ga", "Ga", "Ga", "Ga", "O", "O", "O", "O", "O", "O", "O", "O", "Ga", "Ga", "Ga", "Ga", "Ga", "Ga", "O", "O", "O", "O", "Ga", "O", "O", "O", "O", "Ga", "O", "O", "Hf", "O", "O", "Hf", "Hf", "O", "Hf", "O", "O", "Au", "Ga", "Au", "Au", "O", "Hf", "Hf", "Hf", "Au", "Hf", "Hf", "Hf", "Hf", "Au", "Au", "Au", "Au", "Hf", "Hf", "Hf", "Hf", "Hf", "Hf", "Hf", "Hf", "Au", "Au", "Au", "Au"], "cartesian_positions_angstrom": [[2.983, 9.081, -18.4], [6.027, 9.063, -18.427], [4.494, 3.295, -18.34], [1.451, 3.319, -18.285], [1.456, 11.445, -16.985], [6.018, 5.269, -16.648], [4.491, 11.293, -16.821], [2.994, 5.29, -16.652], [1.477, 7.625, -16.336], [3.012, 2.003, -16.162], [5.905, 2.109, -16.09], [4.509, 7.744, -16.036], [0.115, 9.695, -15.485], [2.799, 9.668, -15.387], [2.946, 4.733, -14.684], [1.439, 3.393, -14.224], [0.309, 7.192, -13.862], [0.145, 5.108, -14.34], [3.17, 7.346, -13.503], [4.51, 1.367, -13.508], [4.458, 4.568, -13.364], [4.52, 9.896, -13.258], [1.479, 10.486, -12.994], [5.893, -0.03, -12.951], [3.085, 2.894, -12.933], [3.202, 11.529, -12.864], [5.897, 2.941, -12.922], [0.177, 8.781, -12.613], [4.484, 4.349, -11.176], [4.539, 1.64, -11.067], [1.481, 4.215, -11.012], [4.648, 10.033, -10.978], [1.497, 1.616, -10.943], [1.501, 10.138, -10.929], [3.106, 8.564, -10.962], [0.026, 2.88, -10.9], [2.958, 2.887, -10.896], [1.523, 7.39, -10.818], [4.645, 7.407, -10.754], [0.041, 8.635, -10.666], [4.572, 0.03, -10.076], [1.52, 5.757, -9.989], [4.558, 5.786, -9.961], [1.528, 0.087, -9.921], [3.089, 0.079, -8.978], [6.048, 0.079, -8.962], [6.08, 5.755, -8.943], [3.038, 5.761, -8.948], [6.036, 2.925, -8.945], [3.058, 8.742, -8.923], [3.035, 2.923, -8.942], [0.033, 8.758, -8.792], [1.498, 2.936, -7.9], [4.537, 2.924, -7.868], [4.545, 8.739, -7.845], [1.584, 8.736, -7.83], [6.077, 11.544, -7.034], [3.057, 11.564, -7.036], [6.072, 5.722, -7.02], [3.035, 5.721, -7.018], [1.544, 10.362, -6.967], [1.513, 4.507, -6.947], [4.558, 10.342, -6.937], [4.551, 4.508, -6.936], [1.517, 1.356, -6.896], [4.554, 7.138, -6.87], [4.554, 1.35, -6.867], [1.535, 7.136, -6.864], [0.001, 5.968, -5.035], [0.007, 0.161, -5.04], [3.039, 5.966, -5.03], [3.037, 0.166, -5.033], [0.0, 8.578, -4.931], [0.0, 2.77, -4.931], [3.038, 8.578, -4.931], [3.038, 2.77, -4.931], [1.519, 7.369, -4.864], [1.519, 1.561, -4.864], [4.557, 7.369, -4.864], [4.557, 1.561, -4.864], [0.0, 4.38, -4.054], [0.0, 10.188, -4.054], [3.038, 4.38, -4.054], [3.038, 10.188, -4.054], [1.519, 4.423, -3.02], [1.519, 10.231, -3.02], [4.557, 4.423, -3.02], [4.557, 10.231, -3.02], [1.519, 7.234, -2.931], [1.519, 1.426, -2.931], [4.557, 7.234, -2.931], [4.557, 1.426, -2.931], [3.038, 7.276, -1.897], [3.038, 1.469, -1.897], [0.0, 7.276, -1.897], [0.0, 1.469, -1.897], [1.519, 4.288, -1.087], [1.519, 10.096, -1.087], [4.557, 4.288, -1.087], [4.557, 10.096, -1.087], [3.038, 3.079, -1.02], [3.038, 8.886, -1.02], [0.0, 3.079, -1.02], [0.0, 8.886, -1.02], [3.038, 5.69, -0.913], [3.038, 11.498, -0.913], [0.0, 5.69, -0.913], [0.0, 11.498, -0.913], [1.519, 4.504, 0.913], [1.519, 10.312, 0.913], [4.557, 4.504, 0.913], [4.557, 10.312, 0.913], [1.519, 7.116, 1.02], [1.519, 1.308, 1.02], [4.557, 7.116, 1.02], [4.557, 1.308, 1.02], [3.038, 5.907, 1.087], [3.038, 0.099, 1.087], [0.0, 5.907, 1.087], [0.0, 0.099, 1.087], [1.519, 2.918, 1.897], [1.519, 8.726, 1.897], [4.557, 2.918, 1.897], [4.557, 8.726, 1.897], [3.038, 2.961, 2.931], [3.038, 8.769, 2.931], [0.0, 2.961, 2.931], [0.0, 8.769, 2.931], [3.038, 5.772, 3.02], [3.038, 11.58, 3.02], [0.0, 5.772, 3.02], [0.0, 11.58, 3.02], [4.557, 5.814, 4.054], [4.557, 0.006, 4.054], [1.519, 5.814, 4.054], [1.519, 0.006, 4.054], [3.038, 2.826, 4.864], [3.038, 8.634, 4.864], [0.0, 2.826, 4.864], [0.0, 8.634, 4.864], [4.557, 1.616, 4.931], [4.557, 7.424, 4.931], [1.519, 1.616, 4.931], [1.519, 7.424, 4.931], [4.553, 4.229, 5.027], [4.565, 10.023, 5.027], [1.515, 4.238, 5.039], [1.525, 10.021, 5.037], [6.063, 3.069, 6.843], [3.031, 3.072, 6.843], [3.073, 8.833, 6.91], [6.073, 8.829, 6.91], [0.009, 11.421, 6.927], [3.052, 11.415, 6.916], [3.049, 5.702, 6.991], [6.046, 5.71, 6.972], [4.55, 4.5, 7.009], [1.501, 4.534, 7.013], [4.573, 10.204, 7.046], [1.53, 10.202, 7.048], [-0.005, 1.442, 7.727], [3.038, 1.437, 7.709], [3.05, 7.276, 7.996], [0.04, 7.267, 7.998], [1.522, 1.433, 8.744], [4.548, 1.424, 8.756], [1.455, 4.398, 8.938], [4.525, 4.409, 8.945], [1.548, 7.272, 8.971], [1.551, 10.156, 9.001], [4.598, 10.117, 9.022], [4.583, 7.284, 9.11], [2.984, 4.445, 9.915], [6.031, 4.408, 10.0], [3.065, 10.082, 10.036], [0.047, 10.155, 10.05], [1.524, 1.482, 10.613], [4.532, 1.494, 10.631], [3.024, 2.707, 10.697], [-0.008, 2.739, 10.794], [3.024, 0.058, 11.007], [0.004, 0.209, 10.933], [4.748, 7.502, 11.1], [5.831, 5.767, 11.24], [0.126, 8.733, 11.208], [3.152, 8.626, 11.191], [2.907, 5.083, 11.604], [1.682, 7.985, 12.234], [1.725, 1.636, 12.607], [4.316, 1.662, 12.62], [2.963, 3.451, 12.808], [4.688, 7.232, 13.033], [1.218, 10.764, 13.508], [3.02, 11.641, 13.398], [5.946, 5.642, 13.284], [4.814, 10.749, 13.333], [-0.017, 0.794, 13.12], [1.379, 4.298, 13.773], [4.523, 4.321, 13.801], [1.479, 7.388, 14.823], [4.067, 7.25, 14.911], [2.995, 1.736, 15.524], [5.99, 1.894, 15.556], [0.148, 10.868, 16.167], [1.459, 4.218, 15.847], [-0.182, 9.648, 14.719], [4.436, 4.235, 15.901], [3.245, 9.607, 15.884], [5.964, 6.524, 17.064], [4.552, 0.096, 17.311], [1.514, 0.222, 17.399], [2.926, 6.463, 17.269], [4.569, 8.764, 18.244], [6.034, 2.803, 18.189], [1.476, 8.836, 18.148], [2.969, 2.903, 18.104], [4.514, 4.963, 19.468], [6.065, 10.774, 19.785], [1.465, 4.934, 19.505], [3.021, 10.756, 19.718], [4.516, 1.67, 20.356], [6.057, 7.417, 20.273], [1.498, 1.678, 20.391], [3.008, 7.418, 20.318], [4.481, 9.276, 21.925], [6.045, 3.406, 21.98], [1.521, 9.266, 21.885], [3.032, 3.406, 22.116]]}}], "notes_on_the_results": {"known_limit": "This design's search didn't favour stoichiometric faces.", "notes": ["in cells 1 and 2 one or more of the contact's atoms have at least four O neighbours, as in their oxide, which the mixed layer's thickness can miss; the barrier is that of this reacted interface", "in cells 1 and 2 the two interfaces together hold much more O than the semiconductor's formula gives, as the search could add and remove atoms; a real contact with less O to draw on could have another barrier", "the chemical potentials given are in the middle of the range that the two crystals allow; the search could add or remove atoms at those, as if from a reservoir, and the interface energy includes what that gained; had the two crystals been their only source, with pure elements left over, the same cells would give about −1.7 J/m², or less if those elements reacted in turn", "at electron barriers under 0.31 eV the Fermi level is inside r²SCAN's own conduction band, whose electrons may hold the barrier up", "in all of its cells the two crystals have mixed, so the interface isn't abrupt: the barrier there is that of the mixed layer found, and not of the contact's own crystal and face, and the interface energy includes the heat of that reaction, as far as this thin cell and short search let it go", "the valence edge is the highest level on the k-mesh, without spin–orbit coupling, so the gap and the hole barrier may be a little over this method's converged values"]}, "run_times": ["structure search with the learned potential PET-MAD, 2 runs (228 to 238 atoms): 1,095 to 1,219 s each on 16 vCPUs (AMD EPYC).", "r²SCAN relaxation, 2 runs (228 to 238 atoms): 521 to 1,429 s each on 16 vCPUs (AMD EPYC).", "r²SCAN single point (238 atoms): 3,039 s on 16 vCPUs (AMD EPYC).", "r²SCAN single point (228 atoms): 368 s on 16 vCPUs (AMD EPYC)."]}